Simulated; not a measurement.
{"fragment": "Ni(CH2CHCH)Cp", "formula": "NiC8H9", "abbreviations": {"Cp": "cyclopentadienyl, C5H5"}, "face": "NiSi₂(111)", "about": "Part of a network of reactions for the thermal atomic layer deposition of NiSi2 on itself. The slab was cut from the crystal at rev-vdW-DF2's lattice (a = 5.437 Å), and is 10.9 Å thick, with its lowest 50% of atoms held and Si outermost. In rev-vdW-DF2 it had the lowest surface energy of 18 endings of 9 low-index faces that aren't polar, each in its smallest cell, at chemical potentials midway between those of the film's equilibria with its two neighbouring solids. In rev-vdW-DF2's tests of this slab with Cl, CO and an adatom, a finer k-mesh than the energies' moved an energy of adsorption by up to 0.02 eV (2.5%), a wider cell (where the site was the same) by 0.009 eV (1.1%), and more held layers by 0.01 eV (1.2%), where the percentages are of those energies' mean size.", "method": "Plane-wave PAW DFT. rev-vdW-DF2 made the structures and vibrations, from starts that learned potentials proposed, and r²SCAN+rVV10, optB88-vdW and RPBE are single points on those structures. optB88-vdW is close kin to rev-vdW-DF2, so their agreement shows little, and RPBE has no dispersion, so it binds large fragments too weakly. A star marks what is adsorbed. Each fragment is alone in its cell on a clean face, where a film that grows is crowded and rough. Energies are electronic, with no zero-point energy unless they say so. The slab is Ni36Si72, with its lowest 54 atoms held, in a cell of 1.15 nm² by 27.5 Å, with a dipole correction. Its k-mesh is 2×2 shifted for structures and 3×3 shifted for energies, which are extrapolated from a Gaussian smearing of 0.2 eV. Each energy had a search for lower electronic states. rev-vdW-DF2's also tested for a magnet, and the other methods have spin only where it found one. Free molecules and solids were relaxed in rev-vdW-DF2 too, in cells and meshes of their own, and each method has one cutoff for them and the slab. Atoms count as bonded within 1.22 times the sum of their covalent radii plus 0.1 Å, and hollows of different stacking aren't told apart. Wavenumbers are with the slab held still, so by the reduced mass the stretch of a bond to one of its atoms is too low, by up to about half where that atom is much the lighter.", "search": "The learned potential PET-MAD relaxed 112 starts, which were made by docking it at random sites. It then tried 96 changes to the lowest. Another learned potential relaxed 144 more starts. DFT relaxed 3 of the proposed structures.", "known_errors": ["Against 9 binding energies of H, O and small molecules on Ru, Rh and Ir, derived from measurements, the mean absolute error was 0.33 eV (29% of the mean size) in rev-vdW-DF2, 0.49 (43%) in r²SCAN+rVV10, 0.33 (29%) in optB88-vdW and 0.29 (25%) in RPBE. In rev-vdW-DF2, all of them were too strong. RPBE's error is mostly that of NH₃ and two alkanes, which it binds too weakly or not at all. In rev-vdW-DF2, 7 differences between them of over 0.2 eV (0.61 on average) were 25% off, and 100% had the right sign. So rev-vdW-DF2 missed our pass mark (0.2 eV and 25%, with differences under 50% off and 85% right in sign). Trends between faces are barely tested. No measured case had a halogen, a precursor or a large ligand, or was on Mo or a compound.", "In all 26 whole reactions that were checked against tabulated enthalpies (of metal halides, carbonyls and RuO₄), all four methods put the way from the gaseous precursor to the film too far uphill, by a mean 1.6 to 1.9 eV a molecule (47% to 57% of the mean size). Their spread doesn't show this error, and how it's shared among the steps is unknown.", "A random 75 early fragments were searched again, about three times as hard and from another seed. In rev-vdW-DF2 that found a state over 0.1 eV lower (3% of a mean formation energy) in 6 of them, by at most 0.8 eV. The larger ones among them had had about 50 to 65 starts on PET-MAD, where later ones have 112."], "first_starts_that_became_something_else_on_PET-MAD": {"Ni(Cp)* + CH2CHCH*": 1, "Ni(cyclo[CH2CHCH])(Cp)*": 1}, "formation_energy_eV": {"reaction": "Ni(solid) + 8 CH4(g) → Ni(CH2CHCH)(Cp)* + 11.5 H2(g)", "rev-vdW-DF2": 7.94, "r²SCAN+rVV10": 8.8, "optB88-vdW": 7.82, "RPBE": 10.22, "range": "2.40 eV, 28% of their mean size (0.98 eV without RPBE)", "signs": "agree"}, "in_rev-vdW-DF2": {"bonded": "Ni to 1 Ni and 2 Si; C to 1 Si (×3)", "bonds_to_the_slab_Å": {"Ni1–Si(s)": [2.28, 2.76], "Ni1–Ni(s)": [2.56], "C6–Si(s)": [1.95], "C12–Si(s)": [1.87], "C16–Si(s)": [1.92]}, "own_bonds_Å": {"Ni1–C2": 2.02, "Ni1–C4": 2.06, "C2–C4": 1.42, "C4–C6": 1.52, "C6–C8": 1.5, "C2–C10": 1.46, "C8–C10": 1.36, "Ni1–C12": 2.06, "Ni1–C14": 2.25, "C12–C14": 1.39, "C14–C16": 1.52}, "bader_charge_e": -1.85, "bader_charges_e": {"Ni1": 0.25, "C2": -0.12, "C4": -0.13, "C6": -0.57, "C8": -0.05, "C10": -0.05, "C12": -0.81, "C14": -0.07, "C16": -0.62}, "work_function_eV": {"clean": 4.74, "with_it": 4.02}, "d_band_centre_of_the_bonded_atoms_when_clean_eV": -2.67, "largest_move_of_a_slab_atom_Å": 0.19, "poses_and_their_eV_above_it_on_the_structures_mesh": [["Ni to 1 Ni and 2 Si; C to 1 Si (×3)", 0.0], ["Ni to 1 Ni and 2 Si; C to 1 Si (×3)", 0.06], ["Ni to 1 Ni and 2 Si; C to 1 Si (×3)", 0.2]], "structure_Å": "Ni1 0.00 0.00 1.64; C2 0.58 -0.81 3.40; H3 -0.26 -0.93 4.09; C4 0.92 -1.70 2.34; H5 0.41 -2.65 2.15; C6 2.38 -1.50 1.98; H7 2.99 -2.40 2.19; C8 2.78 -0.33 2.83; H9 3.76 0.14 2.79; C10 1.75 0.03 3.65; H11 1.78 0.84 4.38; C12 0.08 2.06 1.78; H13 0.91 2.20 2.48; C14 -1.15 1.79 2.38; H15 -1.11 1.77 3.48; C16 -2.58 1.97 1.90; H17 -3.22 1.18 2.34; H18 -2.94 2.92 2.35; Ni(s) 0.70 -0.08 -0.81; Si(s) 0.60 2.13 -0.01; Si(s) -1.19 -1.19 0.09; Si(s) 2.58 -1.23 0.06; Si(s) -3.04 2.07 0.04"}, "run_times": ["a search for a fragment's poses with the learned potential PET-MAD (126 atoms): 1,583 s on 16 vCPUs (AMD EPYC).", "relaxations with a learned potential, and not DFT (126 atoms): 32 s on one shared H100.", "rev-vdW-DF2 relaxation of a slab, 4 runs (108 to 126 atoms): 33 to 312 s each on 16 vCPUs (AMD EPYC).", "rev-vdW-DF2 single point on a slab, with a search for lower electronic states, 3 runs (108 to 126 atoms): 26 to 474 s each on 16 vCPUs (AMD EPYC).", "r²SCAN+rVV10 single point on a slab, with a search for lower electronic states, 2 runs (108 to 126 atoms): 128 to 155 s each on 16 vCPUs (AMD EPYC).", "optB88-vdW single point on a slab, with a search for lower electronic states, 2 runs (108 to 126 atoms): 47 to 75 s each on 16 vCPUs (AMD EPYC).", "RPBE single point on a slab, with a search for lower electronic states, 2 runs (108 to 126 atoms): 45 to 71 s each on 16 vCPUs (AMD EPYC).", "rev-vdW-DF2 force constants of an adsorbate by finite differences in the DFT code, 3 runs (126 atoms): 602 to 1,095 s each on 16 vCPUs (AMD EPYC, Intel Xeon)."]}